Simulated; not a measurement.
{"formula": "Sr4CrNb3O12", "space_group": "Im-3m", "property": "magnetocrystalline anisotropy and orbital moments", "method": {"name": "r²SCAN with spin–orbit coupling, by second variation with a local stand-in for r²SCAN's exchange–correlation kernel in the spins' response", "program": "dft", "known_error": "On 20 ferromagnetic metals in our tests, given their measured structures and orders, it had the measured easy direction for 15 and the anisotropy constant within a factor of two for 10, but another order can reverse its sign."}, "notes": ["The finest k-mesh has 216 points, with 144 empty bands and a smearing of 0.1 eV.", "The remaining notes are on the crystal's structure and ground state.", "r²SCAN+U can choose the wrong magnetic order, or give one to a crystal that really has none."], "caution": "The crystal's structure or ground state is in some doubt; see the notes after the results.", "structure": {"cell": {"a": 7.994}, "sites": [["Sr", "8c", 0.25, 0.25, 0.25], ["Cr", "2a", 0, 0, 0], ["Nb", "6b", 0, 0.5, 0.5], ["O", "12d", 0.25, 0, 0.5], ["O", "12e", 0.2496, 0, 0]], "relaxed_in": "r²SCAN+U (U = 1 eV on Cr)", "starting_structure": "a calculated one from the Alexandria database"}, "values": {"anisotropy_constant_MJ_per_m3": null}, "ground_state": {"method": "r²SCAN+U", "program": "dft", "energy_above_hull_meV_per_atom": 27, "magnetic_order": "ferrimagnetic"}, "notes_on_the_results": {"notes": ["None of the figures below is given as a value, since it is an oxide or a halide that comes out as a metal, which is often false and then spoils the anisotropy.", "Spin–orbit coupling is added to the collinear state by second variation. In r²SCAN the spin moments within atomic spheres are Cr 2.24, Nb −0.27 μB. This calculation leaves out the U, so its moments and gap differ from the ground state's.", "Orbital moments within atomic spheres, in second variation, with the spins along a, and positive where parallel to the atom's spin: Cr −0.023; Nb −0.026 μB.", "The remaining notes are on the crystal's structure and ground state.", "The lowest calculated mixture of competing phases rests on the fitted energy of Cr, with which that metal's compounds are usually off by 0.1 eV for each of its atoms, and seldom by over 0.3. Alloys and other metal-rich compounds of Cr are left out in r²SCAN+U, and one of them might lower the mixture.", "The ground state's Fermi level lies about 1.0 eV above a gap of about 1.5 eV, with 2 electrons between them for every 20 atoms.", "The crystal comes out as a metal with its U, which suits insulators: a U favours moments, and an order of charges or orbitals that would open a gap can be missed."]}, "run_times": {"this_property": ["r²SCAN single point with force-theorem magnetic anisotropy (20 atoms, 6×6×6 k-mesh, spin-polarised): 49 s on 16 vCPUs (Intel Xeon)."]}}